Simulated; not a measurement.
{"material": "amorphous SiO₂/largely crystalline HfO₂ with an oxide layer of Mg, at 3.6×10¹⁴ cations/cm²", "family": "thinner and thicker dipole layers between amorphous silica and largely crystalline hafnia", "design": {"dopant": "Mg", "codopant": null, "share": 50, "cations": 4}, "added_cations_1e14_per_cm2": {"Mg": 3.63}, "method": "Learned potentials made this structure. NEP89 quenched the two films, and PET-MAD relaxed them, and then, with every mass set to 25 u, melted the middle of the stack at 5000 K, held it at 3200 K for 4.5 ps, cooled it to 1400 K in 9 ps and then to 100 K, and relaxed it. r²SCAN at 500 eV (PAW, Γ point, dipole correction) then relaxed it for up to 12 steps, towards 0.12 eV/Å. Atoms tagged 0 stayed where the potentials put them, and those tagged 2 moved as one body. The undoped stacks' and crystalline oxides' values were calculated beforehand in the DFT code, with the same PAW files. A threshold shift is the vacuum step of a blank, which is the same stack with a layer of HfO₂, less this stack's. The blank's layer has as many cations as this one. What HSE06 adds to the blank is taken from a blank with eight. No cell was tested for whether bonds still join the silica to the hafnia.", "check_against_measurements": "At this dose the method failed its check. With La, Al and Y, mean shifts from the blank were 0.165 V off, where predicting no shift gives 0.166, though the three came out in the measured order. From the stack with no layer, which wasn't the check's zero, they were 0.05 V off. The measured values were interpolated or scaled from other doses, and the other elements and quantities are unchecked at this one. Measured with Mg alone, in other stacks: −0.2 V (Ritzenthaler et al., ICICDT 2015) and −0.5 V (Sato et al., VLSI Symposium 2008), both at unknown doses.", "limits": "There is no silicon channel, gate metal or fixed charge, and the layer was put at the interface by hand. The potentials have no explicit long-range electrostatics. PET-MAD's energies favour large dipoles more than r²SCAN's do, so it probably exaggerates differences between layers. The slab's free faces can set its gap. The melt's height is fixed by an assumed volume for each oxide, which the added thickness mostly repeats.", "note": "This is one small glass. Its step scatters from glass to glass by 0.6 to 1.2 V, depending on the layer, so only the mean of many is a prediction. A state's shares are as the DFT code divides it among the atoms, and another division would give other shares.", "zero_of_the_shifts": "The blank only adds HfO₂ to HfO₂, which should shift nothing, yet its vacuum step lies 0.21 ± 0.05 V from that of the stack with no layer, for an unknown cause. So the zero of these shifts is unsure by about that much, and those from the blank were mostly more negative than the measured ones.", "threshold_shift_of_all_cells_V": {"mean": -0.235, "standard_error": 0.078, "cells": 127, "mean_from_the_stack_with_no_layer": -0.021}, "r2SCAN": {"vacuum_step_hafnia_less_silica_eV": -1.33, "slab_gap_eV": 3.968, "highest_filled_state_shares": {"O": 0.96, "Si": 0.01, "Hf": 0.01, "Mg": 0.02}, "lowest_empty_state_shares": {"O": 0.38, "Si": 0.0, "Hf": 0.62, "Mg": 0.0}, "threshold_shift_V": -0.282, "largest_force_left_eV_per_angstrom": 0.096, "dopants": {"Mg": {"effective_coordination_number": 4.19, "oxygen_bond_angstrom": 2.023, "share_of_its_oxygens_on_Si": 0.5, "share_of_its_oxygens_on_Hf": 0.81}}, "Si_O_Si_bridges": 42, "oxygens_on_one_Si": 12, "O_O_bonds": 0}, "structure_from_the_learned_potentials": {"cell_angstrom": [10.5, 10.5, 27.0], "elements": "O O O O O O Si O O O O Si O Si O O O O O O Si Si O O O Si O O Si Si O O Si O O O Si Si O O O Si O Si O Si O O O O O Si Si Si O O Si Si O Si O Si O Si O O O Si O O O Si O Hf Hf O O Hf O Hf Hf O O Hf O O Hf O O O O O Hf Hf Hf O O O O O O Hf O Hf O O O Hf O Hf O Hf Hf Hf O O Hf O O O O O O Hf O O O O O O O O Hf O O O Hf Hf O O Hf Hf O O O Mg Mg O Mg O O Mg", "tags": "01110010100100101010101110010100001011001011010001100111001001001101110112221122112222222111111122212222122211122111112121111222112112212122211111111111", "positions_angstrom": [[5.513, 0.102, 5.36], [9.693, 0.624, 9.671], [1.586, 3.797, 13.522], [6.969, 6.894, 9.514], [1.048, 9.253, 6.123], [4.401, 6.578, 8.248], [4.321, 3.636, 9.489], [0.268, 1.223, 5.318], [3.963, 0.521, 12.063], [9.171, 1.807, 7.305], [7.974, 6.078, 5.19], [5.506, 2.189, 13.48], [6.774, 4.021, 6.169], [9.333, 6.546, 7.932], [9.93, 10.451, 12.356], [2.059, 8.61, 8.437], [8.702, 8.889, 10.491], [5.366, 3.629, 8.25], [9.463, 6.606, 9.532], [2.837, 3.448, 8.81], [5.518, 7.461, 9.106], [8.251, 4.642, 5.969], [4.247, 4.968, 10.477], [8.077, 6.74, 11.872], [5.75, 0.61, 13.867], [6.03, 10.327, 8.374], [4.247, 4.987, 6.206], [5.957, 0.125, 9.975], [10.263, 1.562, 8.457], [2.253, 8.792, 9.994], [8.074, 7.434, 7.377], [4.642, 2.486, 5.951], [9.298, 1.867, 5.685], [9.106, 3.44, 5.247], [0.895, 9.309, 10.701], [2.879, 0.58, 5.859], [4.457, 0.592, 10.495], [0.822, 4.672, 12.357], [4.71, 0.629, 7.833], [7.489, 8.835, 5.264], [3.898, 2.658, 13.314], [4.408, 0.924, 6.243], [0.788, 6.246, 12.741], [2.815, 1.672, 12.541], [7.22, 0.104, 7.32], [3.812, 6.463, 11.099], [5.75, 8.758, 8.137], [9.016, 5.047, 7.358], [2.831, 7.26, 6.303], [2.016, 2.096, 11.171], [3.4, 9.962, 9.972], [1.318, 0.357, 6.239], [1.547, 7.996, 7.029], [1.677, 3.224, 9.981], [2.495, 7.296, 10.602], [1.514, 4.547, 10.888], [7.268, 7.373, 5.944], [4.265, 6.544, 6.626], [5.327, 7.257, 17.78], [5.257, 3.793, 6.638], [1.049, 0.831, 7.776], [3.247, 7.187, 14.075], [5.643, 7.14, 5.984], [7.098, 10.354, 5.708], [4.514, 2.214, 10.267], [4.914, 7.569, 10.605], [0.276, 7.023, 7.312], [9.897, 9.967, 10.809], [3.765, 6.412, 12.716], [0.306, 2.891, 9.205], [8.124, 0.929, 5.046], [8.265, 7.311, 10.4], [8.293, 2.018, 16.91], [0.419, 1.96, 21.523], [0.42, 7.215, 21.521], [5.672, 3.113, 21.944], [2.002, 0.777, 13.612], [5.354, 3.454, 16.716], [9.173, 8.364, 21.946], [9.17, 9.8, 20.417], [0.595, 9.143, 17.63], [9.222, 9.883, 18.26], [2.165, 8.362, 21.947], [7.419, 7.216, 21.526], [7.419, 0.71, 19.936], [3.919, 0.71, 19.934], [2.17, 4.549, 20.424], [5.67, 8.364, 21.954], [9.17, 5.922, 21.894], [5.554, 4.784, 18.361], [3.399, 2.451, 16.548], [2.004, 7.36, 17.771], [5.69, 8.673, 16.411], [0.656, 9.67, 13.816], [7.489, 0.554, 17.861], [4.567, 7.862, 14.831], [7.423, 3.437, 20.13], [3.92, 5.962, 19.939], [0.423, 5.953, 19.942], [10.046, 7.469, 17.127], [0.421, 3.427, 20.132], [3.919, 7.213, 21.526], [5.667, 0.672, 21.891], [2.169, 9.798, 20.416], [2.378, 6.128, 14.947], [0.42, 8.677, 20.123], [2.172, 5.92, 21.896], [5.671, 4.553, 20.42], [2.408, 8.592, 13.732], [3.906, 0.749, 17.641], [6.525, 2.728, 12.387], [5.669, 9.801, 20.422], [9.173, 4.551, 20.423], [7.196, 5.989, 17.767], [8.912, 5.34, 14.785], [9.109, 5.008, 18.179], [2.335, 4.126, 15.357], [5.686, 9.864, 18.217], [2.168, 3.109, 21.952], [5.701, 1.817, 17.811], [3.92, 3.436, 20.135], [0.551, 4.285, 16.288], [2.183, 4.782, 18.33], [3.652, 6.168, 17.886], [7.354, 7.411, 16.376], [9.169, 0.67, 21.89], [3.921, 8.684, 20.137], [0.419, 0.703, 19.938], [7.349, 9.997, 16.064], [8.797, 2.451, 14.411], [7.419, 5.963, 19.942], [5.944, 2.811, 14.944], [9.402, 6.425, 13.286], [9.17, 3.112, 21.949], [5.668, 5.922, 21.894], [4.206, 10.133, 16.061], [7.42, 1.966, 21.519], [0.461, 5.812, 17.793], [7.419, 8.684, 20.135], [2.168, 0.668, 21.888], [3.919, 1.962, 21.52], [8.989, 3.706, 15.908], [2.257, 10.11, 18.258], [4.031, 4.945, 16.277], [7.159, 4.484, 16.494], [7.391, 1.181, 14.964], [4.027, 10.025, 14.058], [9.672, 8.246, 14.07], [8.856, 8.517, 15.855], [0.321, 9.83, 15.801], [9.735, 4.35, 12.274], [8.346, 3.122, 12.674]]}, "structure_after_r2SCAN": {"cell_angstrom": [10.5, 10.5, 27.0], "elements": "O O O O O O Si O O O O Si O Si O O O O O O Si Si O O O Si O O Si Si O O Si O O O Si Si O O O Si O Si O Si O O O O O Si Si Si O O Si Si O Si O Si O Si O O O Si O O O Si O Hf Hf O O Hf O Hf Hf O O Hf O O Hf O O O O O Hf Hf Hf O O O O O O Hf O Hf O O O Hf O Hf O Hf Hf Hf O O Hf O O O O O O Hf O O O O O O O O Hf O O O Hf Hf O O Hf Hf O O O Mg Mg O Mg O O Mg", "tags": "01110010100100101010101110010100001011001011010001100111001001001101110112221122112222222111111122212222122211122111112121111222112112212122211111111111", "positions_angstrom": [[5.513, 0.102, 5.36], [9.662, 0.627, 9.634], [1.608, 3.98, 13.476], [6.948, 6.886, 9.487], [1.048, 9.253, 6.123], [4.401, 6.578, 8.248], [4.318, 3.641, 9.492], [0.268, 1.223, 5.318], [3.871, 0.526, 12.018], [9.171, 1.807, 7.305], [7.974, 6.078, 5.19], [5.523, 2.37, 13.293], [6.774, 4.021, 6.169], [9.333, 6.546, 7.932], [9.891, 10.574, 12.283], [2.059, 8.61, 8.437], [8.691, 8.899, 10.468], [5.366, 3.629, 8.25], [9.438, 6.604, 9.533], [2.837, 3.448, 8.81], [5.499, 7.466, 9.108], [8.251, 4.642, 5.969], [4.245, 4.973, 10.49], [8.019, 6.783, 11.853], [5.796, 0.787, 13.641], [6.03, 10.327, 8.374], [4.247, 4.987, 6.206], [5.947, 0.124, 9.976], [10.263, 1.562, 8.457], [2.236, 8.794, 9.994], [8.074, 7.434, 7.377], [4.642, 2.486, 5.951], [9.298, 1.867, 5.685], [9.106, 3.44, 5.247], [0.872, 9.324, 10.695], [2.879, 0.58, 5.859], [4.435, 0.584, 10.47], [0.842, 4.828, 12.297], [4.71, 0.629, 7.833], [7.489, 8.835, 5.264], [3.91, 2.766, 13.115], [4.408, 0.924, 6.243], [0.821, 6.403, 12.668], [2.796, 1.757, 12.467], [7.22, 0.104, 7.32], [3.807, 6.473, 11.113], [5.75, 8.758, 8.137], [9.016, 5.047, 7.358], [2.831, 7.26, 6.303], [1.96, 2.15, 11.124], [3.398, 9.945, 9.945], [1.318, 0.357, 6.239], [1.547, 7.996, 7.029], [1.648, 3.278, 9.948], [2.499, 7.307, 10.596], [1.506, 4.624, 10.823], [7.268, 7.373, 5.944], [4.265, 6.544, 6.626], [5.272, 7.496, 17.63], [5.257, 3.793, 6.638], [1.049, 0.831, 7.776], [3.166, 7.33, 14.033], [5.643, 7.14, 5.984], [7.098, 10.354, 5.708], [4.491, 2.202, 10.248], [4.919, 7.57, 10.619], [0.276, 7.023, 7.312], [9.872, 9.992, 10.776], [3.715, 6.457, 12.736], [0.282, 2.918, 9.174], [8.124, 0.929, 5.046], [8.232, 7.327, 10.376], [8.216, 2.237, 16.748], [0.355, 2.23, 21.334], [0.356, 7.485, 21.333], [5.608, 3.383, 21.756], [1.962, 0.947, 13.577], [5.36, 3.682, 16.527], [9.11, 8.635, 21.757], [9.107, 10.07, 20.229], [0.535, 9.37, 17.506], [9.148, 10.129, 18.093], [2.101, 8.632, 21.759], [7.355, 7.486, 21.338], [7.355, 0.981, 19.748], [3.855, 0.981, 19.746], [2.106, 4.819, 20.236], [5.606, 8.634, 21.765], [9.106, 6.192, 21.706], [5.51, 5.027, 18.172], [3.311, 2.674, 16.385], [1.933, 7.619, 17.651], [5.653, 8.895, 16.268], [0.642, 9.835, 13.727], [7.418, 0.776, 17.686], [4.502, 8.038, 14.74], [7.359, 3.707, 19.941], [3.856, 6.232, 19.751], [0.359, 6.224, 19.753], [9.963, 7.708, 17.004], [0.357, 3.698, 19.944], [3.855, 7.483, 21.337], [5.603, 0.943, 21.703], [2.105, 10.068, 20.228], [2.279, 6.366, 15.004], [0.356, 8.948, 19.934], [2.108, 6.19, 21.707], [5.607, 4.823, 20.232], [2.36, 8.726, 13.616], [3.847, 0.986, 17.461], [6.515, 2.961, 12.203], [5.605, 10.071, 20.234], [9.11, 4.821, 20.235], [7.154, 6.21, 17.585], [8.949, 5.584, 14.753], [9.048, 5.242, 18.023], [2.287, 4.29, 15.336], [5.63, 10.1, 18.046], [2.104, 3.38, 21.764], [5.627, 2.053, 17.646], [3.856, 3.706, 19.947], [0.476, 4.43, 16.203], [2.146, 5.031, 18.116], [3.591, 6.42, 17.671], [7.3, 7.635, 16.208], [9.105, 0.94, 21.701], [3.857, 8.954, 19.948], [0.355, 0.974, 19.75], [7.309, 10.211, 15.896], [8.784, 2.663, 14.254], [7.355, 6.233, 19.753], [5.929, 2.969, 14.773], [9.424, 6.586, 13.212], [9.106, 3.382, 21.761], [5.604, 6.192, 21.706], [4.201, 10.381, 15.885], [7.356, 2.237, 21.33], [0.393, 6.053, 17.61], [7.355, 8.954, 19.947], [2.104, 0.938, 21.7], [3.855, 2.233, 21.332], [8.97, 3.888, 15.772], [2.198, 10.368, 18.072], [4.034, 5.139, 16.093], [7.129, 4.703, 16.313], [7.394, 1.363, 14.777], [4.055, 10.16, 13.913], [9.67, 8.411, 13.96], [8.81, 8.745, 15.711], [0.256, 10.052, 15.68], [9.755, 4.528, 12.215], [8.337, 3.32, 12.506]]}, "run_times": ["melt and quench of 2 cells with the learned potential PET-MAD, 64 runs (152 atoms): 2,771 to 5,399 s each on 4 vCPUs (AMD EPYC, Intel Xeon).", "r²SCAN relaxation, 128 runs (152 atoms): 72 to 537 s each on 16 vCPUs (AMD EPYC, Intel Xeon).", "HSE06 single point, 4 runs (152 atoms): 340 to 747 s each on 16 vCPUs (AMD EPYC, Intel Xeon)."]}